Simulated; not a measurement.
{"step": "CH3N(CH3)CH2CN(CH3)CH3* → CH3N(CH2)CH2CN(CH3)CH3* + H*", "face": "Co(0001)", "about": "Part of a network of reactions for the thermal atomic layer deposition of Co on itself. The slab was cut from the crystal at rev-vdW-DF2's lattice (a = 2.478, c = 4.003 Å), and is 6.0 Å thick, with its lowest 50% of atoms held. It's a magnet in rev-vdW-DF2, with up to 1.7 μB on an atom, and the learned potentials that proposed its structures take no spin. In rev-vdW-DF2's tests of this slab with Cl, CO and an adatom, a finer k-mesh than the energies' moved an energy of adsorption by up to 0.02 eV (1.2%), a wider cell (where the site was the same) by 0.01 eV (0.7%), and more held layers by 0.02 eV (0.9%), where the percentages are of those energies' mean size. r²SCAN+rVV10 makes the clean slab a stronger magnet than rev-vdW-DF2 does (1.80 μB an atom against 1.67), and can stand apart on it: counted from CH₄ and H₂, it puts a C atom 0.67 eV higher, against at most 0.13 on the pure metals without spin.", "method": "Plane-wave PAW DFT in our DFT code. rev-vdW-DF2 made the structures and vibrations, from starts that learned potentials proposed, and r²SCAN+rVV10, optB88-vdW and RPBE are single points on those structures. optB88-vdW is close kin to rev-vdW-DF2, so their agreement shows little, and RPBE has no dispersion, so it binds large fragments too weakly. A star marks what is adsorbed. Each fragment is alone in its cell on a clean face, where a film that grows is crowded and rough. Energies are electronic, with no zero-point energy unless they say so. The slab is Co64, with its lowest 32 atoms held, in a cell of 0.85 nm² by 22.5 Å, with a dipole correction. Its k-mesh is 2×2 shifted for structures and 3×3 shifted for energies, which are extrapolated from a Gaussian smearing of 0.2 eV. Each energy had a search for lower electronic states. rev-vdW-DF2's also tested for a magnet, and the other methods have spin only where it found one. Wavenumbers are with the slab held still, so by the reduced mass the stretch of a bond to one of its atoms is too low, by up to about half where that atom is much the lighter. Reactants and products are each at their lowest found, and apart, from runs that aren't among those timed here. Atoms count as bonded within 1.22 times the sum of their covalent radii plus 0.1 Å, and hollows of different stacking aren't told apart.", "search": "The learned potential PET-MAD began 18 scans and 40 guesses with the bonds half made, and refined the lowest, which it also tried at 24 other places. Another learned potential climbed from 32 copies of the lowest tops. DFT tried 1 of the lowest paths, and a lower one may exist. Moves between sites and conformers are taken to be faster than the step. One calculator jumped between all these structures, which is the likely cause of any warning on its trajectory's energy.", "known_errors": ["Against 15 barriers of small molecules on Ru, Rh, Ir and NiAl, derived from measurements (three are those of functionals that match molecular beams, one of them RPBE), the mean absolute error was 0.41 eV (46% of the mean size) in rev-vdW-DF2, 0.50 (55%) in r²SCAN+rVV10, 0.35 (39%) in optB88-vdW and 0.16 (18%) in RPBE. On average rev-vdW-DF2 put the 7 from the gas 0.56 eV (77%) too low, the 5 splittings on the surface 0.29 eV (31%) too low and the 3 recombinations 0.28 eV (22%) too high. In rev-vdW-DF2, 29 differences between them of over 0.2 eV (0.87 on average) were 58% off, and 86% had the right sign. So rev-vdW-DF2 missed our pass mark (0.2 eV and 25%, with differences under 50% off and 85% right in sign). RPBE met it. Trends between faces are barely tested. No measured case had a halogen, a precursor or a large ligand, or was on Mo or a silicide.", "A random 162 steps were searched again on PET-MAD alone, about three times as hard and from another seed. In rev-vdW-DF2 its top was over 0.1 eV lower (about 14% of a typical barrier) in 24, and that much higher in 11. Only 10 of the lower ones were converged saddles that lead to the products, and those were at most 0.5 eV lower.", "As a test of the program alone, VASP made r²SCAN+rVV10 single points on the same structures for 1099 steps of smaller fragments without spin. Its barriers differed from our DFT code's by a mean 0.004 eV (0.6% of their mean size), and by at most 0.03."], "outcome": "The top is a saddle that was converged on DFT's forces, with a negative curvature along its mode. DFT relaxations from its two sides gave the structures before and after it. Those could stop at 0.05 eV/Å, so either may be a shelf and no true minimum.", "top_above_the_reactants_eV": {"rev-vdW-DF2": 0.73, "r²SCAN+rVV10": 0.87, "optB88-vdW": 0.85, "RPBE": 0.97, "range": "0.24 eV, 28% of their mean size (0.14 eV without RPBE)"}, "reaction_energy_eV": {"rev-vdW-DF2": -0.1, "r²SCAN+rVV10": -0.13, "optB88-vdW": 0.06, "RPBE": 0.22, "range": "0.35 eV, 275% of their mean size (0.19 eV without RPBE)", "signs": "differ"}, "rates": {"about": "By transition-state theory, at kT/h over the highest in free energy of the top and the two sides, with no tunnelling, diffusion or count of equivalent paths. Where two fragments meet, a constant is per site, and is to be multiplied by both coverages. The adsorbate's atoms vibrate harmonically on a rigid slab, with imaginary modes and those under 50 cm⁻¹ raised to that, which understates the entropy of what is loosely bound.", "°C": [200, 300, 400], "forward": {"rev-vdW-DF2_zero_point_change_to_the_top_eV": -0.18, "rev-vdW-DF2_prefactor_over_the_top_at_300_°C_per_s": "2.8e+12", "log10_rate_constant_per_s": {"rev-vdW-DF2": [6.4, 7.5, 8.3], "r²SCAN+rVV10": [5.0, 6.3, 7.3], "optB88-vdW": [5.2, 6.5, 7.4], "RPBE": [3.9, 5.4, 6.5], "range": [2.5, 2.1, 1.8], "range_without_RPBE": [1.4, 1.2, 1.0]}}, "backward": {"rev-vdW-DF2_zero_point_change_to_the_top_eV": 0.01, "rev-vdW-DF2_prefactor_over_the_top_at_300_°C_per_s": "7.2e+12", "log10_rate_constant_per_s": {"rev-vdW-DF2": [3.8, 5.4, 6.5], "r²SCAN+rVV10": [2.0, 3.9, 5.3], "optB88-vdW": [4.2, 5.8, 6.8], "RPBE": [4.7, 6.1, 7.2], "range": [2.7, 2.2, 1.9], "range_without_RPBE": [2.2, 1.9, 1.5]}}}, "in_rev-vdW-DF2": {"apart": {"CH3N(CH3)CH2CN(CH3)CH3*": "N to 1 Co (×2); C to 2 Co", "CH3N(CH2)CH2CN(CH3)CH3*": "C to 3 Co; N to 1 Co (×2); C to 2 Co", "H*": "H to 3 Co"}, "along_the_path": {"before": {"eV_against_the_top_on_the_structures_mesh": -0.7, "parting_C19–H21_Å": 1.1, "bonded": "N to 1 Co (×2); C to 2 Co"}, "top": {"eV_against_the_top_on_the_structures_mesh": 0.0, "parting_C19–H21_Å": 1.5, "bonded": "N to 1 Co (×2); C to 2 Co; C to 1 Co; H to 1 Co"}, "after": {"eV_against_the_top_on_the_structures_mesh": -0.66, "parting_C19–H21_Å": 2.71, "bonded": "N to 1 Co (×2); C to 2 Co; C to 3 Co; H to 3 Co"}}, "at_the_top": {"bonds_to_the_slab_Å": {"N5–Co(s)": [2.06], "C10–Co(s)": [1.94, 1.96], "N14–Co(s)": [2.13], "C19–Co(s)": [2.13], "H21–Co(s)": [1.59]}, "own_bonds_Å": {"C1–N5": 1.48, "N5–C6": 1.48, "N5–C10": 1.49, "C10–C11": 1.52, "C11–N14": 1.48, "N14–C15": 1.48, "N14–C19": 1.48}, "bader_charge_e": -0.58, "bader_charges_e": {"C1": 0.29, "N5": -0.95, "C6": 0.29, "C10": -0.08, "C11": 0.3, "N14": -0.94, "C15": 0.3, "C19": 0.12}, "work_function_eV": {"clean": 5.21, "with_it": 3.39}, "d_band_centre_of_the_bonded_atoms_when_clean_eV": -1.39, "moment_of_the_cell_μB": {"clean": 106.89, "with_it": 104.19}, "largest_move_of_a_slab_atom_Å": 0.11, "wavenumbers_cm-1": "961i 93 106 114 153 176 186 210 246 261 277 284 290 302 366 437 458 477 511 538 568 602 715 795 839 906 944 977 987 1014 1030 1067 1088 1114 1122 1136 1138 1195 1209 1245 1306 1363 1377 1388 1391 1405 1415 1425 1425 1431 1432 1440 1598 2808 2872 2877 2880 2888 2926 2943 2948 2973 2976 2995 2996 3010", "structure_Å": "C1 0.00 0.00 2.86; H2 0.94 0.56 2.97; H3 -0.41 -0.24 3.86; H4 -0.73 0.63 2.31; N5 0.27 -1.23 2.09; C6 1.15 -2.11 2.90; H7 2.12 -1.60 3.03; H8 1.31 -3.06 2.37; H9 0.70 -2.31 3.89; C10 -0.94 -1.91 1.54; C11 -1.81 -2.54 2.62; H12 -1.40 -3.53 2.91; H13 -1.83 -1.92 3.55; N14 -3.19 -2.76 2.17; C15 -3.86 -3.75 3.04; H16 -3.88 -3.40 4.09; H17 -3.32 -4.71 2.97; H18 -4.89 -3.91 2.68; C19 -3.96 -1.50 2.13; H20 -5.03 -1.70 2.23; H21 -3.21 -0.60 1.20; H22 -3.66 -0.82 2.95; Co(s) 0.71 -0.99 0.09; Co(s) -0.57 -3.12 0.05; Co(s) -1.76 -1.00 0.04; Co(s) -3.11 -3.21 0.09; Co(s) -4.28 -1.01 0.09"}}, "run_times": ["a search for a fragment's poses with the learned potential PET-MAD (86 atoms): 621 s on 16 vCPUs (AMD EPYC).", "a search for a step's saddles with the learned potential PET-MAD (86 atoms): 1,397 s on 16 vCPUs (AMD EPYC).", "rev-vdW-DF2 search for a saddle and its ends in our DFT code, with the learned potential PET-MAD choosing the steps (86 atoms): 807 s on 16 vCPUs (AMD EPYC).", "rev-vdW-DF2 relaxation of a slab in our DFT code (64 atoms): 82 s on 16 vCPUs (Intel Xeon).", "rev-vdW-DF2 single point on a slab in our DFT code, with a search for lower electronic states, 3 runs (64 to 86 atoms): 138 to 294 s each on 16 vCPUs (Intel Xeon).", "r²SCAN+rVV10 single point on a slab in our DFT code, with a search for lower electronic states, 2 runs (64 to 86 atoms): 241 to 257 s each on 16 vCPUs (AMD EPYC).", "optB88-vdW single point on a slab in our DFT code, with a search for lower electronic states, 2 runs (64 to 86 atoms): 199 to 277 s each on 16 vCPUs (AMD EPYC, Intel Xeon).", "RPBE single point on a slab in our DFT code, with a search for lower electronic states, 2 runs (64 to 86 atoms): 124 to 305 s each on 16 vCPUs (AMD EPYC, Intel Xeon).", "searches for saddles and their ends with a learned potential, and not DFT (86 atoms): 24 s on one shared H100.", "rev-vdW-DF2 force constants of an adsorbate by finite differences in our DFT code, 4 runs (86 atoms): 565 to 1,151 s each on 16 vCPUs (AMD EPYC)."]}